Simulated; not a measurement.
{"formula": "Sc2Fe", "space_group": "I4/mmm", "property": "magnetic moments under pressure", "method": {"name": "r²SCAN, from cells of slightly less and more volume with the shape and atoms relaxed, at 0 K", "program": "dft", "known_error": "In our tests of r²SCAN on three strongly magnetic metals, the net moment's fall with pressure was within 12% of the measured one in two of them, but three times too small in YFe₂, and in 29 crystals whose d ln m/d ln V was 1 or more, another meta-GGA found no magnetic order in half, and typically differed by a factor of two in the rest."}, "notes": ["The remaining notes are on the crystal's structure and ground state.", "r²SCAN puts the magnetic metals Cr, Fe and Co too low in energy beside many of their compounds, so one that has been made can seem unstable, most of all where that element is among its competing phases."], "caution": "The crystal's structure or ground state is in some doubt; see the notes after the results.", "values": {"log_moment_slope_with_log_volume": null, "hydrostatic_bulk_modulus_GPa": 66.6}, "structure": {"cell": {"a": 3.136, "c": 11.348}, "sites": [["Sc", "4e", 0, 0, 0.3698], ["Fe", "2a", 0, 0, 0]], "relaxed_in": "r²SCAN", "starting_structure": "a calculated one, made by putting other elements into a structure from the Materials Project or the Crystallography Open Database and relaxing it with the learned potential PET-OMat"}, "ground_state": {"method": "r²SCAN", "program": "dft", "energy_above_hull_meV_per_atom": 110, "magnetic_order": "antiferromagnetic", "kind_of_order_is_decided_in_this_method": false}, "notes_on_the_results": {"notes": ["With 2% less and more volume (steps of 0.02 in ln V), and the shape and atoms relaxed, in the same magnetic order, the pressure changes by +1.41 and −1.26 GPa, which is a bulk modulus of 66.6 GPa. Each 1% of volume changes a by 0.20% and c by 0.59%.", "The moments are lost when squeezed, so no slope is given. From the squeezed cell to the stretched one, the integral of the spin density's size is 0.000, 0.191 and 0.283 μB per atom.", "The remaining notes are on the crystal's structure and ground state.", "The magnetic order is undecided, since the lowest states are too close to rank with confidence. DFT often gives a metal weak moments that the real one lacks, so this one's may not be real."]}, "run_times": {"this_property": ["r²SCAN relaxation in a fixed cell, 10 runs (12 atoms, 432 k-points, spin-polarised): from 36 s (1 step) to 68 s (3 steps) on 16 vCPUs (AMD EPYC), summing to 9.2 min."]}}